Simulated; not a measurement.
{"formula": "Na2Se", "space_group": "Fm-3m", "property": "relaxed structure and ground state", "method": {"name": "PBEsol", "program": "dft", "in_general": "The crystal is relaxed with density functional theory in a plane-wave PAW code, using PBEsol, a GGA functional, with spin. DFT starts from a learned potential's guess (PET-MAD or PET-OMat) where that lies near the starting structure, and from the starting structure too where the guess goes far. A few collinear magnetic orders are tried wherever a moment survives, and the relaxation keeps the starting symmetry unless such an order lowers it. All this is at 0 K, for perfectly ordered crystals, without zero-point energy, spin–orbit coupling, a Hubbard U or long-range dispersion forces."}, "structure": {"cell": {"a": 6.773}, "sites": [["Na", "8c", 0.25, 0.25, 0.25], ["Se", "4a", 0, 0, 0]], "relaxed_in": "PBEsol", "starting_structure": "a measured one from the Crystallography Open Database", "before_relaxation": {"space_group": "Fm-3m", "cell": {"a": 6.809}, "sites": [["Na", "8c", 0.25, 0.25, 0.25], ["Se", "4a", 0, 0, 0]]}}, "values": {"volume_Å3_per_atom": 25.9, "density_g_per_cm3": 2.67, "formation_energy_eV_per_atom": -1.044, "band_gap_eV": 2.0, "least_direct_gap_eV": 2.0, "magnetic_order": "none"}, "measured": ["Measured at an unlisted temperature: a = 6.809 Å (Zintl et al., Zeitschrift für Elektrochemie und angewandte physikalische Chemie 40, 588, 1934; COD 1011378). Cells that old were often given in kX units, and so may be 0.2% too short. The relaxed volume is 1.6% smaller."], "notes_on_the_results": {"notes": ["Relaxed Na₂Se: space group Fm-3m, 3 atoms in the primitive cell, 25.90 Å³ per atom, 2.67 g/cm³", "Neighbours: Na has 4 Se at 2.93 Å [NaSe₄ tetrahedron]. Se has 8 Na at 2.93 Å [SeNa₈ cube]. The shortest Na–Na distance is 3.39 Å.", "Formation energy: −1.044 eV per atom, from bcc Na (space group Im-3m) and trigonal Se (space group P3_121).", "Magnetism: no moments survive from a start with parallel spins.", "Band gap (PBEsol): 2.00 eV, direct, at Γ."]}, "run_times": {"this_calculation": ["PBEsol single point, 2 runs (3 atoms): 2 s (5×5×5 k-mesh, spin-polarised) and 2 s (8×8×8 k-mesh) on 4 vCPUs (Intel Xeon).", "PBEsol relaxation (3 atoms, 5×5×5 k-mesh, 3 steps): 2 s on 4 vCPUs (Intel Xeon).", "PBEsol single point with band energies, 2 runs (3 atoms, 5×5×5 k-mesh): 1 s (bands at 9 k-points) and 2 s (bands at 47 k-points) on 4 vCPUs (Intel Xeon).", "Together these used 36 vCPU-seconds."]}}